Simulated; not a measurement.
{"guest": "Zn", "face": "RhAl(110)", "about": "Zn in place of Rh, from the face inwards. That bears on whether it gathers at the face of a growing film of RhAl, or is buried in it. The face was cut from the crystal with a = 2.99 Å, with Al and Rh outermost.", "method": "Plane-wave PAW DFT in VASP 6.6.1, with its usual datasets at 450 eV. rev-vdW-DF2 made the structures, from the proposals of the learned potential PET-MAD. RPBE, BEEF-vdW and r²SCAN+rVV10 are single points on those, with all lengths scaled to each one's own lattice. The face is an ideal one, in a small cell with no other defect, and energies are electronic unless they say otherwise. The slab is Al36Rh36, 10.7 Å thick with its lowest 24 atoms held, in a cell of 0.76 nm² by 24.1 Å. Its k-mesh is 3×3 for structures and 4×4 shifted for energies, which are extrapolated from a Gaussian smearing of 0.2 eV, and have a dipole correction. The slab's runs have no spin, and each state was tested for a magnet from one start in rev-vdW-DF2. Against rev-vdW-DF2's, lengths are +1.1% in RPBE, +0.7% in BEEF-vdW, -0.5% in r²SCAN+rVV10. The guest is counted from solid Zn, and the atom that it replaces from solid Rh, which needn't be in equilibrium with this compound.", "search": "One Rh atom was replaced in each of 3 of its planes. At each site, PET-MAD relaxed 32 starts up to 1.5 Å off the site, and DFT the lowest one or two that stayed within 2.4 Å of it and left the other atoms on theirs. Any structure in which whole planes of the film had slid was set aside, even if lower, since these values are for the unfaulted film. The guest may be lower between the atoms, on top of the face, or where a neighbour has filled the site, none of which is sought here, and nor is any barrier.", "known_errors": ["Our check against measurements, mostly quoted ones, had only lone atoms in pure metals, with no halogen and only two on a lattice site. It added the interstitials' zero-point energies. For the deepest H's energy against the enthalpy of solution in the bulk, in 14 cases (H), rev-vdW-DF2 was off by a mean 0.11 eV (24% of their mean size), and by 21% in the changes between them, which met our mark. The first figure is 42% in RPBE, 52% in BEEF-vdW and 23% in r²SCAN+rVV10. For the face's state against the deepest, beside the enthalpy of segregation, in 15 cases (C, S, Si and H), rev-vdW-DF2 was off by a mean 0.29 eV (23% of their mean size), and by 56% in the changes between them, which missed our mark. The first figure is 25% in RPBE, 25% in BEEF-vdW and 30% in r²SCAN+rVV10. Those on a lattice site were off by 0.70 eV (50%) and 0.75 eV (79%), against measurements that we had marked beforehand as weak.", "In random samples, the differences between a case's states and tops moved by a mean 0.01 eV (1% of their mean size) and at most 0.10 eV, in 174 cases, with two more k-points each way in rev-vdW-DF2. Lone atoms' formation energies then moved by a mean 0.01 eV (1% of their mean size) and at most 0.14 eV, in 171 cases. The Bader charges' grid wasn't tested.", "Our DFT code, a second code with its own datasets, differed on the energies between states and tops by a mean 0.02 eV (1% of their mean size) and at most 0.14 eV, in 122 cases, and in r²SCAN+rVV10 by a mean 0.02 eV (1% of their mean size) and at most 0.15 eV, in 122 cases. It didn't repeat the formation energies.", "On lattice sites, a larger slab moved those differences in rev-vdW-DF2 by a mean 0.11 eV (13% of their mean size) and at most 0.53 eV, in 18 cases, and the formation energies by a mean 0.09 eV (5% of their mean size) and at most 0.59 eV, in 20 cases.", "Between the atoms, a larger slab moved those differences in rev-vdW-DF2 by a mean 0.08 eV (4% of their mean size) and at most 0.37 eV, in 9 cases, and the formation energies by a mean 0.05 eV (4% of their mean size) and at most 0.20 eV, in 9 cases.", "With three times the starts, on the same potential, 1 of 119 states and 1 of 15 tops were new or over 0.05 eV lower."], "sites": [{"site_under_the_outermost_atoms_Å": 0.2, "the_guest_lies": "in the site", "formation_energy_eV": {"rev-vdW-DF2": 1.02, "RPBE": 1.09, "BEEF-vdW": 1.12, "r²SCAN+rVV10": 1.14, "range": "0.12 eV, 11% of their mean size", "signs": "agree"}, "energy_over_that_at_4.3_Å_eV": {"rev-vdW-DF2": -1.55, "RPBE": -1.46, "BEEF-vdW": -1.5, "r²SCAN+rVV10": -1.57, "range": "0.11 eV, 7% of their mean size", "signs": "agree"}, "in_rev-vdW-DF2": {"move_off_the_site_Å": 0.46, "height_over_the_clean_face's_outermost_atoms_Å": 0.27, "nearest_neighbours_Å": {"Al": [2.69, 2.69, 2.72, 2.72, 2.89, 2.89], "Rh": [2.88, 2.88, 3.25, 3.25]}, "bader_charge_e": -0.24, "largest_move_of_a_film_atom_Å": 0.15, "it_and_its_neighbours_Å": "Zn 0.00 0.00 0.27; Al 1.55 2.19 0.01; Al -1.55 -2.19 0.01; Al 2.61 -0.72 0.01; Al -2.61 0.72 0.01; Rh -0.96 2.68 -0.16; Rh 0.96 -2.68 -0.16; Al -0.50 1.40 -2.20; Al 0.50 -1.41 -2.20; Rh 1.95 0.69 -2.23; Rh -1.95 -0.69 -2.23"}}, {"site_under_the_outermost_atoms_Å": 2.3, "the_guest_lies": "in the site", "formation_energy_eV": {"rev-vdW-DF2": 1.94, "RPBE": 1.99, "BEEF-vdW": 2.06, "r²SCAN+rVV10": 2.08, "range": "0.14 eV, 7% of their mean size", "signs": "agree"}, "energy_over_that_at_4.3_Å_eV": {"rev-vdW-DF2": -0.63, "RPBE": -0.56, "BEEF-vdW": -0.56, "r²SCAN+rVV10": -0.63, "range": "0.07 eV, 12% of their mean size", "signs": "agree"}, "in_rev-vdW-DF2": {"move_off_the_site_Å": 0.21, "height_over_the_clean_face's_outermost_atoms_Å": -2.04, "nearest_neighbours_Å": {"Al": [2.65, 2.65, 2.66, 2.66, 2.75, 2.75, 2.77, 2.77], "Rh": [2.74, 2.74, 2.94, 2.94, 3.07, 3.07]}, "bader_charge_e": -0.2, "largest_move_of_a_film_atom_Å": 0.26, "it_and_its_neighbours_Å": "Zn 0.00 0.00 -2.04; Al 1.52 2.16 -2.17; Al -1.53 -2.16 -2.17; Al 2.55 -0.72 -2.18; Al -2.55 0.72 -2.18; Rh 1.92 0.68 -0.21; Rh -1.92 -0.68 -0.21; Al 0.50 -1.42 -4.34; Al -0.50 1.42 -4.34; Al 0.52 -1.47 0.25; Al -0.52 1.47 0.25; Rh 0.98 -2.77 -2.25; Rh -0.98 2.77 -2.25; Rh 1.96 0.69 -4.30; Rh -1.96 -0.69 -4.30"}}, {"site_under_the_outermost_atoms_Å": 4.3, "the_guest_lies": "in the site", "formation_energy_eV": {"rev-vdW-DF2": 2.58, "RPBE": 2.55, "BEEF-vdW": 2.62, "r²SCAN+rVV10": 2.71, "range": "0.16 eV, 6% of their mean size", "signs": "agree"}, "in_rev-vdW-DF2": {"move_off_the_site_Å": 0.07, "height_over_the_clean_face's_outermost_atoms_Å": -4.26, "nearest_neighbours_Å": {"Al": [2.64, 2.64, 2.65, 2.65, 2.66, 2.66, 2.68, 2.68], "Rh": [2.87, 2.87, 2.94, 2.94, 2.99, 2.99]}, "bader_charge_e": -0.39, "largest_move_of_a_film_atom_Å": 0.1, "it_and_its_neighbours_Å": "Zn 0.00 0.00 -4.26; Al -1.52 -2.16 -4.31; Al 1.52 2.16 -4.31; Al 2.55 -0.72 -4.31; Al -2.55 0.72 -4.31; Al 0.51 -1.45 -2.10; Al -0.51 1.45 -2.10; Al 0.51 -1.43 -6.47; Al -0.51 1.43 -6.47; Rh 1.96 0.69 -2.28; Rh -1.96 -0.69 -2.28; Rh 0.98 -2.77 -4.32; Rh -0.98 2.77 -4.32; Rh 1.97 0.70 -6.41; Rh -1.97 -0.70 -6.41"}}], "run_times": ["rev-vdW-DF2 single points on a crystal at several volumes in VASP, 3 runs (1 to 2 atoms): 361 to 471 s each on 16 vCPUs (AMD EPYC).", "RPBE single points on a crystal at several volumes in VASP, 3 runs (1 to 2 atoms): 27 to 47 s each on 16 vCPUs (AMD EPYC, Intel Xeon).", "BEEF-vdW single points on a crystal at several volumes in VASP, 3 runs (1 to 2 atoms): 242 to 402 s each on 16 vCPUs (AMD EPYC, Intel Xeon).", "r²SCAN+rVV10 single points on a crystal at several volumes in VASP, 3 runs (1 to 2 atoms): 82 to 166 s each on 16 vCPUs (AMD EPYC).", "a search with the learned potential PET-MAD, 4 runs (72 atoms): 44 to 50 s each on 16 vCPUs (AMD EPYC, Intel Xeon).", "rev-vdW-DF2 relaxation of a slab in VASP, with the learned potential PET-MAD choosing the steps, 5 runs (72 atoms): 623 to 1,813 s each on 16 vCPUs (AMD EPYC, Intel Xeon).", "rev-vdW-DF2 single point on a slab in VASP, with Bader's charges by critic2, 4 runs (72 atoms): 408 to 904 s each on 16 vCPUs (AMD EPYC, Intel Xeon).", "RPBE, BEEF-vdW and r²SCAN+rVV10 single points on a slab in VASP, 4 runs (72 atoms): 2,337 to 3,674 s each on 16 vCPUs (AMD EPYC, Intel Xeon).", "rev-vdW-DF2 test for spin in VASP, 4 runs (72 atoms): 8,350 to 19,607 s each on 16 vCPUs (AMD EPYC)."]}